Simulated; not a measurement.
{"formula": "CuGa5", "space_group": "P2_1/m", "property": "orbital make-up of the electronic states", "method": {"name": "r²SCAN, with Löwdin's projections of the states", "program": "our DFT code", "known_error": "In our tests on 61 crystals, our DFT code and VASP agreed within 0.05 eV on a centre and 1 point on a share nine times in ten, but another choice of orbitals often changes a share by 10 to 60% of itself, and typically moves a centre by 0.1 eV, or by 0.3 for an early metal's d and 0.7 for a metal's p."}, "notes": ["Our DFT code projects the states on free atoms' orbitals, made orthogonal by Löwdin's method, and our own script averages over energy, so counts and shares are approximate.", "A shell's centre is the mean energy of the middle 80% of its filled states, over all its element's atoms, and its marks are the means around their 10% and 90% points. Its count includes its share of the bonds, so a formally empty shell has one too.", "Energies are from the Fermi level, and states are counted down to −12 eV, or −17 for Ga 4s and Ga 4p. A shell may have gaps between its marks, so its centre is a mean and needn't be a level. Weight in a distant band can pull a mark far out, and the centre too.", "Densities of states are of both spins, and are converged to about 5%, except beside narrow peaks and in dips. Those at the Fermi level are averaged over about 0.1 eV, so beside a steep edge they take in its tail.", "The rest of the states lies in shells that aren't named, such as most elements' outer s, or in no orbital, as between the atoms. Most metals' empty p shells aren't projected on, so their neighbours' counts and shares take in part of that weight."], "structure": {"cell": {"a": 3.967, "b": 12.48, "c": 4.654, "beta": 115.19}, "sites": [["Cu", "2e", 0.1413, 0.25, 0.287], ["Ga", "2e", 0.8517, 0.25, 0.7039], ["Ga", "4f", 0.2819, 0.0713, 0.5661], ["Ga", "4f", 0.428, 0.625, 0.8524]], "relaxed_in": "r²SCAN", "starting_structure": "a calculated one from the Alexandria database"}, "values": {"filled_shells": {"Cu 3d": {"electrons_per_atom": 9.7, "centre_eV": -4.0, "lower_mark_eV": -5.0, "upper_mark_eV": -3.0}, "Ga 4s": {"electrons_per_atom": 1.1, "centre_eV": -6.12, "lower_mark_eV": -10.3, "upper_mark_eV": -1.4}, "Ga 4p": {"electrons_per_atom": 2.0, "centre_eV": -4.17, "lower_mark_eV": -9.2, "upper_mark_eV": -0.8}}, "states_at_the_fermi_level_per_eV_per_atom": 0.3, "mean_states_per_eV_per_atom_in_ranges_from_the_fermi_level": {"−1.5 to 0 eV": 0.32, "−0.3 to 0 eV": 0.31, "0 to 0.3 eV": 0.31, "0 to 1.5 eV": 0.31}, "shares_at_the_fermi_level_percent": {"Ga 4p": 66, "Ga 4s": 23, "Cu 3d": 6, "the rest": 4}, "states_at_the_fermi_level_per_eV_per_atom_of_its_element": {"Cu 3d": 0.11, "Ga 4s": 0.085, "Ga 4p": 0.24}}, "ground_state": {"method": "r²SCAN", "program": "our DFT code", "energy_above_hull_meV_per_atom": 71, "magnetic_order": "none"}, "notes_on_the_results": {"notes": ["Within 1.5 eV of the Fermi level the density of states, per eV and atom and averaged over about 0.1 eV, is highest (0.37) at −1.20 eV. Within 1.5 eV of the Fermi level it is lowest (0.27) at −0.65 eV.", "The remaining notes are on the crystal's structure and ground state.", "The crystal's structure is within 0.1 Å of space group Cmcm."]}, "run_times": {"this_property": ["Our DFT code, r²SCAN single point with density of states (12 atoms, 270 k-points, 1,728-point k-mesh for the density of states): 92 s on 16 vCPUs (Intel Xeon)."]}}